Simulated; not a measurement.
{"formula": "Hg2MnTi2S6", "space_group": "C2/m", "property": "band gap", "method": {"name": "HSE06, without phonons or spin–orbit coupling", "program": "dft", "known_error": "In our tests HSE06 left no gap in two magnets that are measured to have one of about 1 eV or more."}, "notes": ["The calculation keeps the crystal's symmetry, so it could miss a gap that needs orbitals or charges to order, or atoms to pair.", "The remaining notes are on the crystal's structure and ground state.", "Without a U, r²SCAN+rVV10 can turn an insulating sulfide or selenide with moments into a metal, as r²SCAN did GaV₄S₈ in our tests, though most such metals had no gap in HSE06 either.", "r²SCAN+rVV10 can give a metal moments that are too large, or that the real one lacks, and can choose the wrong order."], "caution": "The crystal's structure or ground state is in some doubt; see the notes after the results.", "values": {"band_gap_eV": 0.0}, "structure": {"cell": {"a": 5.76, "b": 10.138, "c": 9.136, "beta": 110.29}, "sites": [["Hg", "4g", 0, 0.2458, 0], ["Mn", "2c", 0, 0, 0.5], ["Ti", "4h", 0, 0.3349, 0.5], ["S", "4i", 0.2337, 0, 0.3336], ["S", "8j", 0.2502, 0.1619, 0.6631]], "relaxed_in": "r²SCAN+rVV10", "starting_structure": "a calculated one from the Alexandria database"}, "ground_state": {"method": "r²SCAN+rVV10", "program": "dft", "energy_above_hull_meV_per_atom": 84, "band_gap_eV": 0.0, "band_gap_with_spin_orbit_eV": 0.0, "magnetic_order": "ferromagnetic", "kind_of_order_is_decided_in_this_method": false}, "notes_on_the_results": {"notes": ["Neither spin has a gap at the Fermi level in HSE06.", "The remaining notes are on the crystal's structure and ground state.", "The crystal's relaxation moved far from the starting structure.", "The crystal's strongest bonds, judged by their lengths, formed layers before its relaxation, and now form a three-dimensional network.", "The magnetic order is undecided, since the lowest states are too close to rank with confidence."]}, "run_times": {"this_property": ["HSE06 single point with band energies, 2 runs (11 atoms, 75 k-points, bands at 13 k-points, spin-polarised): 55 to 76 s each on 16 vCPUs.", "PBEsol+U single point, 6 runs (11 atoms, 12 k-points, spin-polarised): 10 to 13 s each on 4 vCPUs (Intel Xeon), summing to 69 s.", "PBEsol+U search for the lowest filling of the orbitals (11 atoms, 12 k-points, spin-polarised, light settings): 93 s on 4 vCPUs (Intel Xeon).", "Together these used 46 vCPU-minutes."]}}